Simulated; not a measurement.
{"formula": "FeNi", "space_group": "P4/mmm", "property": "magnetic moments under pressure", "method": {"name": "r²SCAN, from cells of slightly less and more volume with the shape and atoms relaxed, at 0 K", "program": "dft", "known_error": "In our tests of r²SCAN on three strongly magnetic metals, the net moment's fall with pressure was within 12% of the measured one in two of them, but three times too small in YFe₂, and in 29 crystals whose d ln m/d ln V was 1 or more, another meta-GGA found no magnetic order in half, and typically differed by a factor of two in the rest."}, "notes": ["The remaining notes are on the crystal's structure and ground state.", "r²SCAN can give a metal moments that are too large, or that the real one lacks, and can choose the wrong order."], "structure": {"cell": {"a": 2.513, "c": 3.533}, "sites": [["Fe", "1a", 0, 0, 0], ["Ni", "1d", 0.5, 0.5, 0.5]], "relaxed_in": "r²SCAN", "starting_structure": "a measured one from the Crystallography Open Database"}, "values": {"log_moment_slope_with_log_volume": 0.59, "hydrostatic_bulk_modulus_GPa": 192}, "ground_state": {"method": "r²SCAN", "program": "dft", "energy_above_hull_meV_per_atom": 0, "magnetic_order": "ferromagnetic"}, "notes_on_the_results": {"notes": ["With 2% less and more volume (steps of 0.02 in ln V), and the shape and atoms relaxed, in the same magnetic order, the pressure changes by +4.01 and −3.66 GPa, which is a bulk modulus of 192 GPa. Each 1% of volume changes a by 0.37% and c by 0.26%.", "The integral of the spin density's size, which is 2.03 μB per atom, changes by −1.20% when squeezed and by +1.15% when stretched, so d ln m/d ln V is 0.59. The net moment changes by −0.038 and +0.036 μB per formula unit."]}, "run_times": {"this_property": ["r²SCAN relaxation in a fixed cell, 5 runs (2 atoms, 8,788 k-points, spin-polarised, 1 step): 10 to 23 s each on 16 vCPUs, summing to 76 s."]}}